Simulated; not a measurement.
{"formula": "MgRhIn2", "space_group": "Cmcm", "property": "orbital make-up of the electronic states", "method": {"name": "r²SCAN, with Löwdin's projections of the states", "program": "our DFT code", "known_error": "In our tests on 61 crystals, our DFT code and VASP agreed within 0.05 eV on a centre and 1 point on a share nine times in ten, but another choice of orbitals often changes a share by 10 to 60% of itself, and typically moves a centre by 0.1 eV, or by 0.3 for an early metal's d and 0.7 for a metal's p."}, "notes": ["Our DFT code projects the states on free atoms' orbitals, made orthogonal by Löwdin's method, and our own script averages over energy, so counts and shares are approximate.", "A shell's centre is the mean energy of the middle 80% of its filled states, over all its element's atoms, and its marks are the means around their 10% and 90% points. Its count includes its share of the bonds, so a formally empty shell has one too.", "Energies are from the Fermi level, and states are counted down to −12 eV, or −17 for In 5s and In 5p. A shell may have gaps between its marks, so its centre is a mean and needn't be a level. Weight in a distant band can pull a mark far out, and the centre too.", "Densities of states are of both spins, and are converged to about 5%, except beside narrow peaks and in dips. Those at the Fermi level are averaged over about 0.1 eV, so beside a steep edge they take in its tail.", "The rest of the states lies in shells that aren't named, such as most elements' outer s, or in no orbital, as between the atoms. Most metals' empty p shells aren't projected on, so their neighbours' counts and shares take in part of that weight.", "These states are calculated without spin–orbit coupling, which would split In 5p."], "values": {"filled_shells": {"Rh 4d": {"electrons_per_atom": 8.6, "centre_eV": -2.27, "lower_mark_eV": -3.8, "upper_mark_eV": -1.1}, "In 5s": {"electrons_per_atom": 1.2, "centre_eV": -5.89, "lower_mark_eV": -8.6, "upper_mark_eV": -1.8}, "In 5p": {"electrons_per_atom": 2.3, "centre_eV": -3.27, "lower_mark_eV": -7.0, "upper_mark_eV": -0.6}}, "states_at_the_fermi_level_per_eV_per_atom": 0.35, "mean_states_per_eV_per_atom_in_ranges_from_the_fermi_level": {"−1.5 to 0 eV": 0.49, "−0.3 to 0 eV": 0.3, "0 to 0.3 eV": 0.39, "0 to 1.5 eV": 0.34}, "shares_at_the_fermi_level_percent": {"In 5p": 51, "Rh 4d": 28, "In 5s": 8, "the rest": 12}, "states_at_the_fermi_level_per_eV_per_atom_of_its_element": {"Rh 4d": 0.39, "In 5s": 0.056, "In 5p": 0.36}}, "structure": {"cell": {"a": 3.914, "b": 9.801, "c": 8.359}, "sites": [["Mg", "4c", 0, 0.0569, 0.25], ["Rh", "4c", 0, 0.7646, 0.25], ["In", "8f", 0, 0.3582, 0.054]], "relaxed_in": "r²SCAN", "starting_structure": "a calculated one from the Alexandria database"}, "ground_state": {"method": "r²SCAN", "program": "our DFT code", "energy_above_hull_meV_per_atom": 19, "magnetic_order": "none"}, "notes_on_the_results": {"notes": ["Within 1.5 eV of the Fermi level the density of states, per eV and atom and averaged over about 0.1 eV, is highest (0.67) at −1.25 eV. Within 1.5 eV of the Fermi level it is lowest (0.26) at the upper end of that range.", "The remaining notes are on the crystal's structure and ground state.", "Another structure of this formula, one from Alexandria in space group Pnma, lies 15 meV per atom below the crystal."]}, "run_times": {"this_property": ["Our DFT code, r²SCAN single point with density of states (8 atoms, 500 k-points, 2,592-point k-mesh for the density of states): 27 s on 16 vCPUs (AMD EPYC)."]}}